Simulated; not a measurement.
{"formula": "BaCa2Mg", "space_group": "I4/mmm", "property": "relaxed structure and formation energy", "method": {"name": "r²SCAN", "program": "dft", "known_error": "On alloys and other crystals with few anions or none in our tests, it missed measured formation enthalpies by 0.05 eV per atom and volumes by 1.5% on average. Its competing phases and elements may have used any of our builds. Put on one zero, their energies agreed within 0.13 meV per atom in nine of ten, but about one magnetic run in fifty ended in another state."}, "notes": ["A learned potential took the relaxation's first steps, and DFT finished it. No distortion of lower symmetry was looked for, except any that an order of spins or orbitals brings, so the crystal may be unstable against one.", "The hull is built from a list of measured and predicted phases of these elements, in the same method. Most of those were relaxed by a learned potential and then loosely by DFT, which in a few left the potential's cell as it was.", "The states at the Fermi level are averaged over about 0.1 eV.", "A label such as Ca1 counts that element's sites, in the structure's order.", "The formation energy is relative to bcc Ba, fcc Ca and hcp Mg."], "structure": {"cell": {"a": 5.821, "c": 20.084}, "sites": [["Ba", "4e", 0, 0, 0.1445], ["Ca", "4c", 0, 0.5, 0], ["Ca", "4e", 0, 0, 0.3518], ["Mg", "4d", 0, 0.5, 0.25]], "relaxed_in": "r²SCAN", "before_relaxation": {"source": "a calculated one from the Alexandria database", "space_group": "I4/mmm", "cell": {"a": 5.779, "c": 19.983}, "sites": [["Ba", "4e", 0, 0, 0.1433], ["Ca", "4c", 0, 0.5, 0], ["Ca", "4e", 0, 0, 0.3531], ["Mg", "4d", 0, 0.5, 0.25]]}}, "values": {"formation_energy_eV_per_atom": -0.008, "energy_above_hull_meV_per_atom": 41, "cohesive_energy_eV_per_atom": 1.99, "band_gap_eV": 0.0, "states_at_fermi_level_per_eV_per_atom": 1.11, "unenhanced_sommerfeld_coefficient_mJ_per_K2_per_mol_of_atoms": 2.61, "density_g_per_cm3": 2.36, "volume_Å3_per_atom": 42.53, "magnetic_order": "none", "dimensions_of_bonding": 3, "is_polar": false, "nearest_neighbours_Å": {"Ca–Mg": 3.56, "Ba–Mg": 3.6, "Ba–Ca": 4.11}, "neighbours": {"Ba": "4 Mg at 3.60 Å and 9 Ca (4 at 4.11, 4 at 4.12 and 1 at 4.16 Å)", "Ca1": "4 Ba at 4.11 Å and 8 Ca (4 at 4.12 and 4 at 4.16 Å) [cuboctahedron]", "Ca2": "4 Mg at 3.56 Å, 5 Ba (4 at 4.12 and 1 at 4.16 Å) and 4 Ca at 4.16 Å", "Mg": "4 Ca at 3.56 Å and 4 Ba at 3.60 Å"}, "lowest_mixture_of_other_formulas": [{"formula": "CaMg2", "space_group": "P6_3/mmc", "share_of_atoms": 0.375, "formation_energy_eV_per_atom": -0.131, "structure_is_from": "the Materials Project"}, {"formula": "Ca", "share_of_atoms": 0.375}, {"formula": "Ba", "share_of_atoms": 0.25}], "energy_above_that_mixture_meV_per_atom": 41}, "notes_on_the_results": {"notes": ["Another structure of this formula, one from Alexandria in space group P4mm, lies 10 meV per atom below the crystal. That structure has a formation energy of −0.018 eV per atom and 42.6 Å³ per atom, and is listed with 4 atoms in its primitive cell. On its own mesh of k-points, that structure's gap is zero in r²SCAN.", "No lower state came from starting with parallel or opposed spins. The first, coarse run had moments, which died in the relaxation."]}, "run_times": {"relaxation_and_ground_state": ["The learned potential PET-MAD, first guess at the structure, which DFT may not use (8 atoms): 13 s on 4 vCPUs (AMD EPYC).", "r²SCAN single point, 7 runs: from 6 s (8 atoms, 100 k-points, light settings) to 39 s (16 atoms, 50 k-points, spin-polarised, light settings) on 4 vCPUs (Intel Xeon), summing to 2.6 min.", "r²SCAN single point (16 atoms, 64 k-points, spin-polarised, light settings): 17 s on 16 vCPUs (Intel Xeon).", "r²SCAN relaxation, 3 runs (8 atoms): from 10 s (288 k-points, 5 steps) to 23 s (147 k-points, spin-polarised, 6 steps) on 16 vCPUs (Intel Xeon), summing to 47 s.", "r²SCAN single point with band energies (8 atoms, 147 k-points, bands at 91 k-points): 12 s on 16 vCPUs (Intel Xeon).", "Together these used 31 vCPU-minutes."]}}